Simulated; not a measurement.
{"formula": "PbGa12O19", "space_group": "P6_3/mmc", "property": "spin–orbit splittings at the band edges", "method": {"name": "r²SCAN with spin–orbit coupling", "program": "dft", "known_error": "In our tests on 11 semiconductors with no atom heavier than tellurium, r²SCAN's split-off energies were typically 5% under the measured ones (in Carrier and Wei, arXiv:cond-mat/0403409), while its gaps are usually too narrow, and its spin splittings have had only one test against measurement (Sakano et al., arXiv:1205.3005)."}, "notes": ["The bands, and so the gap, were made self-consistent with spin–orbit coupling, with no atom moved.", "The crystal has an inversion, which with time reversal keeps every level twofold, so no band's spins are split.", "The remaining notes are on the crystal's structure and ground state.", "The gap in r²SCAN is typically 20 to 30% too narrow, by our tests."], "values": {"r²SCAN_gap_without_the_coupling_eV": 3.12, "r²SCAN_gap_with_the_coupling_eV": 3.11, "valence_top_at": "Γ", "conduction_bottom_at": "Γ", "valence_spin_splitting_meV": 0, "valence_spin_splitting_coefficient_α_eV_Å": 0, "conduction_spin_splitting_meV": 0, "conduction_spin_splitting_coefficient_α_eV_Å": 0}, "structure": {"cell": {"a": 5.803, "c": 22.8}, "sites": [["Pb", "2c", "1/3", "2/3", 0.25], ["Ga", "2a", 0, 0, 0], ["Ga", "2b", 0, 0, 0.25], ["Ga", "4f", "1/3", "2/3", 0.5273], ["Ga", "4f", "1/3", "2/3", 0.6899], ["Ga", "12k", 0.168, 0.336, 0.1094], ["O", "4e", 0, 0, 0.1501], ["O", "4f", "1/3", "2/3", 0.0552], ["O", "6h", 0.8174, 0.6348, 0.25], ["O", "12k", 0.1553, 0.3106, 0.5525], ["O", "12k", 0.4965, 0.993, 0.1495]], "relaxed_in": "r²SCAN", "starting_structure": "a calculated one from the Materials Cloud three-dimensional crystals database, as copied in the data set Massive Atomic Diversity"}, "ground_state": {"method": "r²SCAN", "program": "dft", "energy_above_hull_meV_per_atom": 6, "magnetic_order": "none"}, "notes_on_the_results": {"notes": ["Without the coupling, neither edge is a threefold level that lies clear of the other bands, so no split-off energy is given."]}, "run_times": {"this_property": ["r²SCAN+SOC single point with band energies (64 atoms, 16 k-points, with a search for the band edges over many further k-points): 49 s on 16 vCPUs (Intel Xeon)."]}}